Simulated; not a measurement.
{"formula": "SrAg2NpCl8", "space_group": "P-1", "property": "band gap", "method": {"name": "HSE06, without phonons or spin–orbit coupling", "program": "dft", "known_error": "We have no test on such magnets, and in our tests on four magnetic dioxides of actinides HSE06 missed the measured gap by 0.3 eV on average."}, "notes": ["Spin–orbit coupling, which is left out, splits a partly filled f shell, and may change this gap markedly.", "Coordinates of k are in the reciprocal axes of the conventional cell.", "The remaining notes are on the crystal's structure and ground state.", "A partly filled 5f shell has several states in r²SCAN, and a calculation can end in one that is up to 0.1 eV per atom above the lowest, with another gap and another ranking of the magnetic orders.", "The ground state's moments on neptunium are the spins alone, without the orbital moments that spin–orbit coupling brings. The real moments on neptunium, and their order, may be quite different, or they may vanish.", "r²SCAN puts the filled 5f levels of neptunium too high and the empty ones too low, so the real gap may be much wider than r²SCAN's, as it was by 1.5 to 2 eV in our tests of three dioxides.", "r²SCAN+rVV10 can choose the wrong magnetic order, or give one to a crystal that really has none."], "caution": "The crystal's structure or ground state is in some doubt; see the notes after the results.", "values": {"band_gap_eV": 2.44, "gap_type": "direct", "valence_top_at": "zone-boundary point k = (0.5, 0.5, 0.5)", "conduction_bottom_at": "zone-boundary point k = (0.5, 0.5, 0.5)", "least_direct_gap_eV": 2.44, "band_gap_with_spin_orbit_eV": null}, "structure": {"cell": {"a": 6.416, "b": 6.413, "c": 8.555, "alpha": 70.53, "beta": 89.52, "gamma": 79.17}, "sites": [["Ag", "2i", 0.5148, 0.2813, 0.2003], ["Sr", "1a", 0, 0, 0], ["Np", "1b", 0, 0, 0.5], ["Cl", "2i", 0.0793, 0.2768, 0.2045], ["Cl", "2i", 0.1305, 0.2292, 0.6673], ["Cl", "2i", 0.3763, 0.7636, 0.5103], ["Cl", "2i", 0.4182, 0.7399, 0.0815]], "relaxed_in": "r²SCAN+rVV10", "starting_structure": "a calculated one from the Alexandria database"}, "ground_state": {"method": "r²SCAN+rVV10", "program": "dft", "energy_above_hull_meV_per_atom": 56, "band_gap_eV": 1.19, "band_gap_with_spin_orbit_eV": 1.24, "magnetic_order": "ferromagnetic", "kind_of_order_is_decided_in_this_method": false}, "notes_on_the_results": {"notes": ["Both edges belong to the majority spin.", "HSE06 with spin–orbit coupling isn't set up here for magnets. The change that the coupling makes in r²SCAN+rVV10 would leave a gap of 2.50 eV, but what it does to this partly filled shell there needn't hold in HSE06.", "The remaining notes are on the crystal's structure and ground state.", "The crystal's relaxation moved far from the starting structure.", "The magnetic order is undecided, since the lowest states are too close to rank with confidence."]}, "run_times": {"this_property": ["HSE06 single point with band energies, 2 runs (12 atoms, 24 k-points, bands at 6 k-points, spin-polarised): 3.4 to 3.9 min each on 16 vCPUs (AMD EPYC).", "PBEsol+U single point, with its SCF unconverged (12 atoms, 12 k-points, spin-polarised): 50 s on 4 vCPUs (Intel Xeon).", "PBEsol+U single point, 2 runs (12 atoms, 12 k-points, spin-polarised): 14 s to 2.2 min each on 4 vCPUs (Intel Xeon).", "PBEsol+U search for the lowest filling of the orbitals (12 atoms, 12 k-points, spin-polarised, light settings): 2.2 min on 4 vCPUs (Intel Xeon).", "Together these used 2.3 vCPU-hours."]}}